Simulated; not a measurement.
{"title": "A matched pair for the selective deposition of HfO₂: HfCl₄, with EtI as the inhibitor, on Ru(0001) and on HfO₂", "precursor": "HfCl₄ [hafnium tetrachloride]", "inhibitor": "EtI [iodoethane]", "co-reactant": "H₂O [water]", "series": ["Selective deposition: HfCl₄ [hafnium tetrachloride], after each inhibitor, on two surfaces. The first is bare Ru(0001), and the second is amorphous HfO₂ with 6.7 OH per nm²"], "method": "Plane-wave PAW DFT, on periodic slabs. Learned potentials quenched any glass and proposed the poses and paths, and r²SCAN+rVV10 refined the lowest, so it gives the structures, bond lengths and charges. The other functionals' energies are single points on those structures, with hybrids only where the slab has a gap. A lower pose or path may exist, and only a few sorts of first reaction were searched. On a layer those were up to three sorts at what is left of the surface, and one attack on the inhibitor.", "known_errors": "Such calculations failed our test of whether they predict a measured selectivity. A kinetic rule, which we fixed beforehand, turned their energies into a call of growth on one surface, on the other, or with no selectivity. It was right for 22 of 50 published cases (44%), where always saying “no selectivity” is right for 25. Of the 25 selective cases it got 6 and had 3 backwards, and it called 9 of the other 25 selective. Where all the functionals agreed it was right for 19 of 38. On 24 further cases it got 11, as does that same guess. This tests the slabs, the energies and that rule together, and says nothing of any one energy's accuracy. The simpler comparisons of rates that are given here weren't tested themselves, and neither they nor the methods' agreement should be read as a forecast of whether or where a film grows. Each surface is one small, ideal patch, which is taken to stay as it is. A rate is that of the most reactive site that was found, however scarce, so a face with few such sites can seem as reactive as one with many. Steps, grain boundaries, dirt, later reactions, the precursor's decomposition in the gas and the growth of nuclei are left out, so a ratio of first steps' rates isn't a film's selectivity. This method's transition states missed our check against measurements: r²SCAN+rVV10 put 18 of 19, mostly of small molecules on silicon and metals, lower against the gas than experiments do, and was off by 0.38 eV on average (76% of their mean size, or 3.7 decades in a rate at 250 °C), and rev-vdW-DF2 by 0.30 eV (59%). A second check judged r²SCAN+rVV10's mean errors by pass marks that we fixed beforehand. Its measurements are mostly of small molecules, and its desorptions mostly of weakly bound ones, near 200 K. The 55 free-energy barriers to desorption from metals were 22% off, mostly too high, which passes, but is no better than guessing one value for all (rev-vdW-DF2 was 30% off, mostly too low, and misses). Without Au and Ag r²SCAN+rVV10's error is 32%, which would miss. The 31 on bare oxides and graphite were 18% off, which passes (rev-vdW-DF2 was 29% off, and misses). The 20 prefactors of desorption were 1.5 decades off, mostly too high, which only just passes, but is no better than guessing one value for all. The 16 free-energy barriers to a first reaction on metals were 26% off, mostly too low, which misses (rev-vdW-DF2 was 26% off, mostly too low, and misses). The 14 free-energy barriers to a layer's decomposition on metals were 51% off, mostly too high, which misses, and is no better than guessing one value for all (rev-vdW-DF2 was 50% off, and misses). The worst was four times too high, in a perfect layer that left its fragments no free site, and 3 more layers gave no value. The 10 chances that a precursor reacts at a collision were 4.2 decades off, too high in 8, which misses, and is no better than guessing one value for all (rev-vdW-DF2 was 4.0 decades off, too high in 8, and misses). About half of those references are our estimates from the dose that saturates a face, whereas the calculation is for its best site. The 12 chances that H₂ or CH₄ reacts at a collision with a metal were 1.6 decades off, too high in 12, which passes (rev-vdW-DF2 was 1.0 decades off, too high in 10, and passes). The 43 full layers' densities were 27% off, which misses. On metals the outcome was right for 42 of 43 molecules that react on heating, and 18 of 27 that leave whole, which misses. Another 5 of its slowest cases hadn't ended. No rate was checked for a precursor of Mo, Ru or Hf, on a native oxide, or for any precursor on a layer.", "definitions": "Energies are electronic ones, in eV, with no zero-point term. A binding energy, a top and a reaction energy count from the surface and the molecule apart, and are negative where they lie lower. A reaction's top is its highest saddle, or what stands in for one, and its products may lie higher still. Its barrier is that top above the whole molecule's bound state, as it's given. No barrier was searched between that state and the gas or a path's start, so the desorption barrier is taken as the binding's size. A reaction's values are those of the site where its path was followed, and its product may lie lower at another. A table of the fastest reaction's rates takes each method's own fastest at each temperature. But on a layer each reaction's way in from the gas was followed too, and gives the top where it's the harder step. A layer's loss counts from the intact layer, with any co-reactant apart. It's that of one of the better-held molecules, so a weaker one may go sooner, and the last ones later. A method that has no value for it is given r²SCAN+rVV10's in the fates. Those and the uptakes are a freshly dosed layer's, before any co-reactant. A star marks what is bound to the surface, and ·H a molecule or ligand that has taken up a hydrogen.", "rates": {"about": "Rates are by transition-state theory, from each named method's energies on r²SCAN+rVV10's structures, with a value for each temperature. The spread is the range of the methods' logarithms. rev-vdW-DF2 and optB88-vdW are close kin, so their agreement shows little. Gases are ideal, with their translation, rigid rotation, symmetry number and spin. Calculated vibrations are r²SCAN+rVV10's harmonic ones, of the whole molecule and of the surface's light atoms that it engages. A small imaginary one counts as real, and any under 50 cm⁻¹ is raised to that. Vibrations from the clean face are r²SCAN+rVV10's harmonic ones for the same sort of state without the inhibitor, so they leave out any entropy that crowding takes. Estimated vibrations come from a rule of ours, which turns a gas's rigid motions into soft vibrations and is fitted to calculated ones, so their prefactors are only typical ones. On 919 calculated states, most of them outside that fit, it misses the free energy's thermal part by 12% on average (about 13-fold in a rate at 280 °C), and by far more with bulky ligands, so it's shifted to match a like calculated state where there is one. Every site is taken to cover 0.2 nm², to match the calculated one, to ignore its neighbours and to trap each molecule that strikes it while it's empty. Desorption follows from that by detailed balance. “At once” marks a constant over kT/h, about 10¹³ s⁻¹, where this theory fails and no spread is given. A reaction's rate is how fast an unreacted site is converted for good, if that were its only reaction. A product can fall back until its by-product leaves, or until a further step uses it up, which is assumed to take a second. Only the time that a site spends unreacted is counted, so a rate can exceed that step's. A layer's group that leaves as a molecule counts as lost only once it's in the gas. An H atom that splits off an arriving molecule on a metal is assumed not to return. The rate includes the wait for a molecule, so it can't exceed the collisions, and methods that all reach that limit may still differ on the barrier. Tunnelling, other conformers and a weakly bound molecule's free gliding are left out, so the spread isn't the whole error. These are single steps on an ideal face, and not rates of growth.", "celsius": [150, 250, 350], "pressures_Pa": {"precursor": 10, "inhibitor": 100, "co-reactant": 100}}, "surfaces": {"Ru(0001)": {"is": "bare Ru(0001)", "work_function_eV": {"r²SCAN+rVV10": 5.15}}, "HfO₂": {"is": "amorphous HfO₂ with 6.7 OH per nm²", "note": "This is one patch of 1.2 nm² of one glass, whose sites differ from each other and from other patches'.", "slab's_band_edges_from_the_vacuum_eV": {"r²SCAN+rVV10": {"highest_filled": -5.69, "lowest_empty": -1.4}, "HSE06-D3(BJ)": {"highest_filled": -6.39, "lowest_empty": -1.07}}}}, "precursor_on_the_clean_surfaces": {"Ru(0001)": {"cell": "1.01 nm², 64 atoms before the gas, 3×3 k-points and 510 eV", "whole_molecule": {"held_by": "4 bonds between its Hf and the face's Ru and 3 bonds between its Cl and the face's Ru", "shortest_distances_Å": {"its Hf to the face's Ru": 2.54, "its Cl to the face's Ru": 2.45}, "its_most_stretched_bond": "Hf–Cl, by 10%", "bader_charge_of_the_bound_molecule_e": -0.32, "binding_energy_eV": {"r²SCAN+rVV10": -2.91, "rev-vdW-DF2": -2.4, "optB88-vdW": -2.38, "spread": "0.53 eV (18%)"}, "vibrations": "calculated", "desorption": {"log10_prefactor_per_second_at_250_C": 17.1, "log10_rate_constant_per_second": {"r²SCAN+rVV10": [-16.3, -9.9, -5.6], "rev-vdW-DF2": [-10.2, -5.0, -1.4], "optB88-vdW": [-9.9, -4.7, -1.2], "spread": [6.4, 5.2, 4.4]}}}, "fastest_reaction_by_r²SCAN+rVV10_at_250_C": {"equation": "HfCl₄ → HfCl₃* + Cl*", "doubts": ["Some of these results are doubtful; see the notes after them."], "sort": "scission of its Hf–Cl bond", "lengths_at_its_top_Å": {"Hf–Cl, parting": 4.21}, "bader_charge_of_the_gas's_atoms_at_its_end_e": -0.28, "reaction_energy_eV": {"r²SCAN+rVV10": -2.92, "rev-vdW-DF2": -2.41, "optB88-vdW": -2.32, "spread": "0.60 eV (21%)"}, "vibrations": "calculated", "log10_prefactor_per_second_at_250_C": 12.7, "notes_on_the_results": {"doubts": ["By r²SCAN+rVV10 at 250 °C its product mostly falls back, so its rate rests on the assumed further step, and would be higher if that is quicker, as when its parts move apart on the metal or one of them desorbs.", "Its saddle is very loose, or another motion's."]}}}, "HfO₂": {"cell": "1.19 nm², 105 atoms before the gas, 1×1 k-points and 540 eV", "whole_molecule": {"held_by": "2 bonds between its Hf and the face's O, 1 bond between its Cl and the face's Hf and 2 hydrogen bonds between its Cl and the face's H", "shortest_distances_Å": {"its Hf to the face's O": 2.13, "its Cl to the face's Hf": 2.75, "its Cl to the face's H": 2.24}, "its_most_stretched_bond": "Hf–Cl, by 9%", "bader_charge_of_the_bound_molecule_e": -0.12, "binding_energy_eV": {"r²SCAN+rVV10": -2.85, "rev-vdW-DF2": -2.36, "optB88-vdW": -2.59, "HSE06-D3(BJ)": -3.03, "ωB97M-V": -3.01, "spread": "0.67 eV (24%)"}, "vibrations": "calculated", "desorption": {"log10_prefactor_per_second_at_250_C": 17.6, "log10_rate_constant_per_second": {"r²SCAN+rVV10": [-15.0, -8.7, -4.5], "rev-vdW-DF2": [-9.2, -4.1, -0.6], "optB88-vdW": [-11.9, -6.3, -2.5], "HSE06-D3(BJ)": [-17.2, -10.5, -6.0], "ωB97M-V": [-16.9, -10.3, -5.9], "spread": [8.0, 6.4, 5.4]}}}, "fastest_reaction_by_r²SCAN+rVV10_at_250_C": {"equation": "O–H* + HfCl₄ → O–HfCl₃* + HCl", "sort": "exchange of its Cl with the face's O–H", "lengths_at_its_top_Å": {"O–H, parting": 1.39, "H–Cl, forming": 1.43, "Hf–O, forming": 1.88}, "reaction_energy_with_the_by_product_in_the_gas_eV": {"r²SCAN+rVV10": -1.53, "rev-vdW-DF2": -1.23, "optB88-vdW": -1.38, "HSE06-D3(BJ)": -1.68, "ωB97M-V": -1.65, "spread": "0.45 eV (29%)"}, "desorption_barrier_of_the_by_product_eV": {"r²SCAN+rVV10": 0.39, "rev-vdW-DF2": 0.37, "optB88-vdW": 0.41, "HSE06-D3(BJ)": 0.42, "ωB97M-V": 0.34, "spread": "0.08 eV (21%)"}, "vibrations": "calculated", "log10_prefactor_per_second_at_250_C": 12.5}, "other_reactions": [{"equation": "HfCl₄ → HfCl₃* + Cl*", "r²SCAN+rVV10": {"reaction_energy_eV": -2.65}, "notes_on_the_results": {"doubts": ["At 250 °C its product mostly falls back."]}}]}}, "inhibitor_on_the_clean_surfaces": {"Ru(0001)": {"cell": "1.01 nm², 64 atoms before the gas, 3×3 k-points and 510 eV", "whole_molecule": {"held_by": "3 bonds between its I and the face's Ru", "shortest_distances_Å": {"its I to the face's Ru": 2.68}, "its_most_stretched_bond": "C–I, by 4%", "bader_charge_of_the_bound_molecule_e": 0.11, "binding_energy_eV": {"r²SCAN+rVV10": -1.62, "rev-vdW-DF2": -1.41, "optB88-vdW": -1.37, "spread": "0.25 eV (15%)"}, "vibrations": "calculated", "desorption": {"log10_prefactor_per_second_at_250_C": 16.3, "log10_rate_constant_per_second": {"r²SCAN+rVV10": [-2.1, 1.5, 3.8], "rev-vdW-DF2": [0.5, 3.5, 5.5], "optB88-vdW": [0.9, 3.9, 5.9], "spread": [3.0, 2.4, 2.1]}}}, "fastest_reaction_by_r²SCAN+rVV10_at_250_C": {"equation": "EtI → C₂H₄* + I* + H*, in which further bonds part too", "doubts": ["Some of these results are doubtful; see the notes after them."], "sort": "scission of one of its C–H bonds", "lengths_at_its_top_Å": {"C–H, parting": 1.17}, "bader_charge_of_the_gas's_atoms_at_its_end_e": -0.84, "reaction_energy_eV": {"r²SCAN+rVV10": -3.89, "rev-vdW-DF2": -3.39, "optB88-vdW": -3.15, "spread": "0.74 eV (19%)"}, "vibrations": "calculated", "log10_prefactor_per_second_at_250_C": 13.6, "notes_on_the_results": {"doubts": ["Another proposed path, which might be lower, came to nothing in DFT.", "Bonds other than its own changed too, and the energies include that.", "Its reaction energy is that of a lower form of the product, to which no way was calculated."]}}, "other_reactions": [{"equation": "EtI → I* + C₂H₅*", "r²SCAN+rVV10": {"reaction_energy_eV": -3.34}}]}, "HfO₂": {"cell": "1.19 nm², 105 atoms before the gas, 1×1 k-points and 540 eV", "whole_molecule": {"held_by": "1 bond between its I and the face's Hf", "shortest_distances_Å": {"its I to the face's Hf": 3.53}, "bader_charge_of_the_bound_molecule_e": 0.03, "binding_energy_eV": {"r²SCAN+rVV10": -0.84, "rev-vdW-DF2": -0.71, "optB88-vdW": -0.89, "HSE06-D3(BJ)": -1.02, "ωB97M-V": -0.92, "spread": "0.31 eV (37%)"}, "vibrations": "calculated", "desorption": {"log10_prefactor_per_second_at_250_C": 16.2, "log10_rate_constant_per_second": {"r²SCAN+rVV10": [7.5, 9.2, 10.3], "rev-vdW-DF2": [9.1, 10.5, 11.4], "optB88-vdW": [6.9, 8.7, 9.9], "HSE06-D3(BJ)": [5.3, 7.4, 8.8], "ωB97M-V": [6.5, 8.4, 9.6], "spread": [3.8, 3.1, 2.6]}}}, "fastest_reaction_by_r²SCAN+rVV10_at_250_C": {"equation": "EtI → I* + C₂H₅*", "sort": "scission of its C–I bond", "lengths_at_its_top_Å": {"C–I, parting": 2.8, "C–O, forming": 2.12, "I–Hf, forming": 3.19}, "bader_charge_of_the_gas's_atoms_at_its_end_e": -0.13, "reaction_energy_eV": {"r²SCAN+rVV10": -1.41, "rev-vdW-DF2": -1.14, "optB88-vdW": -1.27, "HSE06-D3(BJ)": -1.61, "ωB97M-V": -1.46, "spread": "0.47 eV (33%)"}, "vibrations": "calculated and estimated", "log10_prefactor_per_second_at_250_C": 12.8}, "other_reactions": [{"equation": "O–H* + EtI → O–C₂H₅* + HI", "r²SCAN+rVV10": {"reaction_energy_with_the_by_product_in_the_gas_eV": 0.3}}]}}, "inhibitor_layers": {"Ru(0001)": {"form": "a layer of C₂H₄ and I from EtI, held by C–Ru bonds (EtI → C₂H₄* + I* + ½ H₂)", "doubts": ["Some of these results are doubtful; see the notes after them."], "molecules_in_the_cell": 4, "molecules_per_nm2": 2.5, "height_Å": 2.7, "bonds_to_the_face_of_its_largest_fragment": {"C–Ru": {"for_each_molecule": 4.0, "mean_Å": 2.29}}, "share_of_the_face_hidden_from_above": 0.78, "widest_opening_from_above_Å": 2.9, "widest_opening_with_one_missing_Å": 5.2, "energy_of_adding_the_first_eV": {"r²SCAN+rVV10": -3.25, "rev-vdW-DF2": -2.88, "optB88-vdW": -2.7, "spread": "0.55 eV (17%)"}, "notes_on_the_results": {"doubts": ["A lone molecule's first product reacted further as DFT relaxed it, and the layer is of what it became. In a crowded layer that might not happen."]}}, "HfO₂": {"form": "a layer of C₂H₅ and I from EtI, held by C–O bonds (EtI → C₂H₅* + I*)", "molecules_in_the_cell": 2, "molecules_per_nm2": 1.7, "height_Å": 1.7, "bonds_to_the_face_of_its_largest_fragment": {"C–O": {"for_each_molecule": 1.0, "mean_Å": 1.45}}, "share_of_the_face_hidden_from_above": 0.51, "widest_opening_from_above_Å": 4.7, "widest_opening_with_one_missing_Å": 6.7, "face's_protons_left_in_the_cell": {"O–H": 8}, "energy_of_adding_the_first_eV": {"r²SCAN+rVV10": -1.44, "rev-vdW-DF2": -1.13, "optB88-vdW": -1.29, "HSE06-D3(BJ)": -1.66, "ωB97M-V": -1.55, "spread": "0.53 eV (37%)"}, "loss_by_heat": {"equation": "C₂H₅* → C₂H₄ + H*", "reaction_energy_with_the_by_product_in_the_gas_eV": {"r²SCAN+rVV10": 1.58, "rev-vdW-DF2": 1.45, "optB88-vdW": 1.5, "HSE06-D3(BJ)": 1.66, "ωB97M-V": 1.51, "spread": "0.21 eV (13%)"}, "vibrations": "calculated", "log10_rate_per_molecule_per_second": {"r²SCAN+rVV10": [-10.1, -5.7, -2.7], "rev-vdW-DF2": [-8.7, -4.6, -1.7], "optB88-vdW": [-8.5, -4.4, -1.6], "HSE06-D3(BJ)": [-12.4, -7.6, -4.2], "ωB97M-V": [-13.2, -8.2, -4.7], "spread": [4.7, 3.8, 3.1]}}, "loss_by_H₂O": {"equation": "C₂H₅* + H₂O → C₂H₆O + H*", "reaction_energy_with_the_by_product_in_the_gas_eV": {"r²SCAN+rVV10": 0.22, "rev-vdW-DF2": 0.18, "optB88-vdW": 0.27, "HSE06-D3(BJ)": 0.26, "ωB97M-V": 0.29, "spread": "0.11 eV (50%)"}, "vibrations": "calculated", "log10_rate_per_molecule_per_second": {"r²SCAN+rVV10": [-12.0, -9.4, -7.6], "rev-vdW-DF2": [-12.0, -9.4, -7.6], "optB88-vdW": [-11.1, -8.6, -6.9], "HSE06-D3(BJ)": [-15.3, -12.0, -9.8], "ωB97M-V": [-15.0, -11.8, -9.6], "spread": [4.2, 3.4, 2.9]}}}}, "precursor_on_a_full_layer": {"Ru(0001)": {"cell": "1.57 nm², with 128 atoms in the slab and its layer, 2×2 k-points and a cutoff of 510 eV", "doubts": ["Some of these results are doubtful; see the notes after them."], "whole_molecule": {"held_by": "bonding of its Hf to the face's Ru, bonding of its Cl to the face's Ru and bonding of its Hf to an inhibitor's I", "shortest_distances_Å": {"its Cl to the face's Ru": 2.45, "its Hf to the face's Ru": 2.96}, "height_of_its_Hf_above_the_undisturbed_layer's_highest_heavy_atom_Å": 0.5, "bader_charge_of_the_bound_molecule_e": -0.29, "binding_energy_eV": {"r²SCAN+rVV10": -0.58, "rev-vdW-DF2": -0.33, "optB88-vdW": -0.42, "spread": "0.25 eV (43%)"}, "vibrations": "estimated", "desorption": {"log10_prefactor_per_second_at_250_C": 17.6, "log10_rate_constant_per_second": {"r²SCAN+rVV10": [11.4, 12.6, "at once"], "rev-vdW-DF2": ["at once", "at once", "at once"], "optB88-vdW": ["at once", "at once", "at once"]}}}, "fastest_reaction_by_r²SCAN+rVV10_at_250_C": {"equation": "[I]* + HfCl₄ → Cl* + [I]HfCl₃, where the inhibitor's group is in square brackets", "doubts": ["Some of these results are doubtful; see the notes after them."], "sort": "an attack at the I that anchors the inhibitor, with a ligand going to the face's Ru", "reaction_energy_with_the_by_product_in_the_gas_eV": {"r²SCAN+rVV10": 0.92, "rev-vdW-DF2": 0.88, "optB88-vdW": 0.86, "spread": "0.06 eV (7%)"}, "vibrations": "estimated", "notes_on_the_results": {"doubts": ["Its energy rises all the way to its products, with no transition state.", "The surface without what leaves was built afresh from the undisturbed layer, which gave a lower form than the search's own. No path to that form was searched.", "In the learned potential its products didn't keep the equation's bonds while they lay together on the surface, so only their energy apart is given."]}}, "other_reactions": [{"equation": "HfCl₄ → HfCl₃* + Cl*", "doubts": ["Some of these results are doubtful; see the notes after them."], "notes_on_the_results": {"doubts": ["At 250 °C its product mostly falls back.", "Its saddle wasn't followed down to the reactants and the products.", "The search moved inhibitors by up to 2.3 Å across the face, and the energies include that. No barrier to those moves was calculated, so the layer may block more than this shows."]}}], "notes_on_the_results": {"doubts": ["The search moved inhibitors by up to 1.9 Å across the face, and the energies include that. No barrier to those moves was calculated, so the layer may block more than this shows."]}}, "HfO₂": {"note": "These take the layer as given, though r²SCAN+rVV10 doesn't show it to stay at 150 °C.", "cell": "1.19 nm², with 121 atoms in the slab and its layer, 1×1 k-points and a cutoff of 540 eV", "doubts": ["Some of these results are doubtful; see the notes after them."], "whole_molecule": {"held_by": "bonding of its Hf to the face's O, bonding of its Cl to the face's Hf and bonding of its Hf to an inhibitor's I", "shortest_distances_Å": {"its Hf to an inhibitor's I": 3.1, "its Cl to the face's Hf": 2.59, "its Hf to the face's O": 2.09}, "height_of_its_Hf_above_the_undisturbed_layer's_highest_heavy_atom_Å": -0.6, "bader_charge_of_the_bound_molecule_e": -0.15, "binding_energy_eV": {"r²SCAN+rVV10": -1.74, "rev-vdW-DF2": -1.39, "optB88-vdW": -1.65, "HSE06-D3(BJ)": -1.91, "ωB97M-V": -1.9, "spread": "0.52 eV (30%)"}, "vibrations": "estimated", "desorption": {"log10_prefactor_per_second_at_250_C": 18.2, "log10_rate_constant_per_second": {"r²SCAN+rVV10": [-2.4, 1.6, 4.2], "rev-vdW-DF2": [1.9, 5.0, 7.1], "optB88-vdW": [-1.3, 2.5, 5.0], "HSE06-D3(BJ)": [-4.3, 0.0, 2.9], "ωB97M-V": [-4.3, 0.0, 2.9], "spread": [6.2, 5.0, 4.2]}}}, "fastest_reaction_by_r²SCAN+rVV10_at_250_C": {"equation": "O–H* + HfCl₄ → O–HfCl₃* + HCl", "sort": "exchange of its Cl with the face's O–H", "lengths_at_its_top_Å": {"O–H, parting": 1.59, "H–Cl, forming": 1.36, "Hf–O, forming": 2.05}, "reaction_energy_with_the_by_product_in_the_gas_eV": {"r²SCAN+rVV10": -0.54, "rev-vdW-DF2": -0.43, "optB88-vdW": -0.59, "HSE06-D3(BJ)": -0.72, "ωB97M-V": -0.65, "spread": "0.29 eV (54%)"}, "desorption_barrier_of_the_by_product_eV": {"r²SCAN+rVV10": 0.18, "rev-vdW-DF2": 0.14, "optB88-vdW": 0.2, "HSE06-D3(BJ)": 0.11, "ωB97M-V": 0.19, "spread": "0.09 eV (50%)"}, "vibrations": "from the clean face and estimated", "log10_prefactor_per_second_at_250_C": 13.1}, "other_reactions": [{"equation": "HfCl₄ → HfCl₃* + Cl*", "doubts": ["Some of these results are doubtful; see the notes after them."], "notes_on_the_results": {"doubts": ["At 250 °C its product mostly falls back.", "Other bonds changed too, or an inhibitor was pushed up, and the energies include that."]}}, {"equation": "[I]* + HfCl₄ → Cl* + [I]HfCl₃, where the inhibitor's group is in square brackets", "doubts": ["Some of these results are doubtful; see the notes after them."], "r²SCAN+rVV10": {"reaction_energy_with_the_by_product_in_the_gas_eV": 0.39}, "notes_on_the_results": {"doubts": ["It rises to its products, with no saddle.", "The surface without what leaves was built afresh from the undisturbed layer, which gave a lower form than the search's own. No path to that form was searched.", "Other bonds changed too, or an inhibitor was pushed up, and the energies include that."]}}], "notes_on_the_results": {"doubts": ["Other bonds changed too, or an inhibitor was pushed up, and the energies include that."]}}}, "precursor_on_a_layer_with_one_molecule_missing": {"Ru(0001)": {"cell": "1.57 nm², with 121 atoms in the slab and its layer, 2×2 k-points and a cutoff of 510 eV", "not_searched": ["No further reaction was searched, since in the learned potential the precursor reacts freely with the face itself."], "whole_molecule": {"held_by": "bonding of its Hf to the face's Ru and bonding of its Cl to the face's Ru", "shortest_distances_Å": {"its Cl to the face's Ru": 2.49, "its Hf to the face's Ru": 2.49}, "height_of_its_Hf_above_the_undisturbed_layer's_highest_heavy_atom_Å": 0.1, "bader_charge_of_the_bound_molecule_e": -0.49, "binding_energy_eV": {"r²SCAN+rVV10": -2.79, "rev-vdW-DF2": -2.29, "optB88-vdW": -2.3, "spread": "0.50 eV (18%)"}, "vibrations": "estimated", "desorption": {"log10_prefactor_per_second_at_250_C": 17.6, "log10_rate_constant_per_second": {"r²SCAN+rVV10": [-15.0, -8.7, -4.5], "rev-vdW-DF2": [-9.0, -3.9, -0.5], "optB88-vdW": [-9.1, -4.0, -0.5], "spread": [6.0, 4.8, 4.0]}}}}, "HfO₂": {"note": "These take the layer as given, though r²SCAN+rVV10 doesn't show it to stay at 150 °C.", "cell": "1.19 nm², with 113 atoms in the slab and its layer, 1×1 k-points and a cutoff of 540 eV", "doubts": ["Some of these results are doubtful; see the notes after them."], "whole_molecule": {"held_by": "bonding of its Hf to the face's O, bonding of its Cl to the face's Hf and hydrogen bonding of its Cl to the face's H", "shortest_distances_Å": {"its Cl to the face's Hf": 2.71, "its Hf to the face's O": 1.97}, "height_of_its_Hf_above_the_undisturbed_layer's_highest_heavy_atom_Å": -2.0, "bader_charge_of_the_bound_molecule_e": -0.19, "binding_energy_eV": {"r²SCAN+rVV10": -2.5, "rev-vdW-DF2": -2.06, "optB88-vdW": -2.33, "HSE06-D3(BJ)": -2.72, "ωB97M-V": -2.66, "spread": "0.66 eV (26%)"}, "vibrations": "estimated", "desorption": {"log10_prefactor_per_second_at_250_C": 18.1, "log10_rate_constant_per_second": {"r²SCAN+rVV10": [-11.6, -5.9, -2.1], "rev-vdW-DF2": [-6.4, -1.7, 1.5], "optB88-vdW": [-9.7, -4.3, -0.7], "HSE06-D3(BJ)": [-14.3, -8.0, -3.9], "ωB97M-V": [-13.6, -7.5, -3.4], "spread": [7.9, 6.3, 5.4]}}}, "fastest_reaction_by_r²SCAN+rVV10_at_250_C": {"equation": "O–H* + HfCl₄ → O–HfCl₃* + HCl", "doubts": ["Some of these results are doubtful; see the notes after them."], "sort": "exchange of its Cl with the face's O–H", "lengths_at_its_top_Å": {"O–H, parting": 1.45, "H–Cl, forming": 1.38, "Hf–O, forming": 2.01}, "reaction_energy_with_the_by_product_in_the_gas_eV": {"r²SCAN+rVV10": -1.01, "rev-vdW-DF2": -0.73, "optB88-vdW": -0.92, "HSE06-D3(BJ)": -1.28, "ωB97M-V": -1.19, "spread": "0.55 eV (54%)"}, "desorption_barrier_of_the_by_product_eV": {"r²SCAN+rVV10": 0.61, "rev-vdW-DF2": 0.56, "optB88-vdW": 0.63, "HSE06-D3(BJ)": 0.63, "ωB97M-V": 0.55, "spread": "0.08 eV (13%)"}, "vibrations": "calculated and from the clean face and estimated", "log10_prefactor_per_second_at_250_C": 13.1, "notes_on_the_results": {"doubts": ["Other bonds changed too, or an inhibitor was pushed up, and the energies include that."]}}, "other_reactions": [{"equation": "HfCl₄ → HfCl₃* + Cl*", "doubts": ["Some of these results are doubtful; see the notes after them."], "r²SCAN+rVV10": {"reaction_energy_eV": -1.37}, "notes_on_the_results": {"doubts": ["At 250 °C its product mostly falls back.", "Other bonds changed too, or an inhibitor was pushed up, and the energies include that."]}}, {"equation": "[I]* + HfCl₄ → Cl* + [I]HfCl₃*, where the inhibitor's group is in square brackets", "r²SCAN+rVV10": {"reaction_energy_eV": -1.84}}], "notes_on_the_results": {"doubts": ["A proton of the surface has already moved in the bound state, from which no path was searched, so a barrier from it is an upper limit, and a rate that waits on it a lower one.", "Other bonds changed too, or an inhibitor was pushed up, and the energies include that."]}}}, "comparison": {"about": "These are calculated steps on ideal slabs, and no forecast of whether or where a film grows, even where the methods agree. A rule that we built on such steps called 22 of 50 published cases of selective deposition rightly (44%), where always saying “no selectivity” gets 25. What follows comes from the same states as the rates above. The precursor's uptake is how often an empty site gains it for at least a second. Where the bound molecule stays that long, every collision is assumed to count, less any that a calculated saddle before that state turns back. Otherwise it's the collisions times the chance of its likeliest reaction that leaves its central atom there. It has a range where a product can fall back or carry that atom off, or where the whole molecule, if it ignored its neighbours, would fill most sites but leaves within a second, as the further step that uses that state up takes a second or no time. Where r²SCAN+rVV10 has a by-product leave within that second, its calculated exit is the further step, and gives no range. By our own criterion the inhibitor stays where a lone molecule takes the layer's form within 100 s at 100 Pa, and then can't return to the gas within a second. A form that loses an H to a metal, or an acidic one to a bare metallic nitride's N or a metal's adsorbed O (whose hop to the metal is assumed), stays instead unless it's over 0.2 eV uphill in free energy, with that H adsorbed or gone as H₂ at 0.1 Pa, and always where we lack the H's energy. The layer is then taken to be complete, unless heat removes one of its molecules, or takes one over the top of a scission on a metal (other than a β hydrogen's), within a second, which may only thin it, and the precursor then has no rate. Nor has it where a form that wouldn't last crosses such a top, or loses one of two fragments other than H, sooner than it returns to the gas. Otherwise, where no form stays the surface is taken to be clean, though a few molecules may still break there, and where only another form does, whose layer wasn't calculated, the precursor has no rate. A layer is full by our own cut-off on what a further molecule gains, and a missing molecule's site is as it was before the inhibitor came. Further bonds, cross-links and reactions of a molecule's leftover ligands are left out, and only a few sorts of loss were searched. A form that has given off a by-product is assumed not to return, though on a hydroxylated oxide it might, by taking a neighbouring OH's proton.", "the_inhibitor's_fate": {"Ru(0001)": {"note": "These leave out its decomposition, which has no calculated rate.", "r²SCAN+rVV10": ["stays as fragments unless it decomposes", "stays as fragments unless it decomposes", "stays as fragments unless it decomposes"], "rev-vdW-DF2": ["stays as fragments unless it decomposes", "stays as fragments unless it decomposes", "stays as fragments unless it decomposes"], "optB88-vdW": ["stays as fragments unless it decomposes", "stays as fragments unless it decomposes", "stays as fragments unless it decomposes"]}, "HfO₂": {"r²SCAN+rVV10": ["reacts too slowly to stay", "stays", "stays but may not fill its layer"], "rev-vdW-DF2": ["reacts too slowly to stay", "reacts too slowly to stay", "doesn't stay"], "optB88-vdW": ["stays", "stays", "stays in another form"], "HSE06-D3(BJ)": ["reacts too slowly to stay", "stays", "stays"], "ωB97M-V": ["reacts too slowly to stay", "reacts too slowly to stay", "reacts too slowly to stay"]}}, "log10_of_the_precursor's_uptake_on_Ru(0001)_over_that_on_HfO₂": {"without the inhibitor": {"r²SCAN+rVV10": [0.0, 0.0, 0.0], "rev-vdW-DF2": [0.0, 0.0, 0.0], "optB88-vdW": [0.0, 0.0, 0.0], "spread": [0.0, 0.0, 0.0]}}, "at_250_C": {"the inhibitor": "By r²SCAN+rVV10, on Ru(0001) the inhibitor stays as fragments unless it decomposes, and on HfO₂ it stays. On Ru(0001) the layer is of what a lone molecule went on to become (EtI → C₂H₄* + I* + ½ H₂) after scission of one of its C–H bonds, which might not happen in a crowd. On Ru(0001) one more molecule would still lower the free energy, by about 0.3 eV, so a real layer may be denser, and may block better. On Ru(0001) no rate is given for the layer's loss by heat or H₂O. By rev-vdW-DF2 and ωB97M-V, on HfO₂ it reacts too slowly to stay. The film's own surface is like HfO₂, so in this model further doses of the inhibitor would fare on the film as they do there.", "without the inhibitor": "By r²SCAN+rVV10, on Ru(0001) the precursor binds by 2.9 eV and stays, and is assumed to be taken up at every collision, which is an upper limit, as any barrier on its way in is left out. On HfO₂ the precursor binds by 2.8 eV and stays, and is assumed to be taken up at every collision, which is an upper limit, as any barrier on its way in is left out. Its calculated uptake is within tenfold on the two by all 3 methods. It's over 1 s⁻¹ on both by all 3 methods."}}}